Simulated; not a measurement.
{"material": "amorphous SiO₂/largely crystalline HfO₂ with an oxide layer of 75% Nb and 25% Sc", "family": "dipole layers between amorphous silica and largely crystalline hafnia", "design": {"dopant": "Sc", "codopant": "Nb", "share": 75}, "added_cations_1e14_per_cm2": {"Nb": 5.44, "Sc": 1.81}, "method": "Learned potentials made this structure. NEP89 quenched the two films, and PET-MAD relaxed them, and then, with every mass set to 25 u, melted the middle of the stack at 5000 K, held it at 3200 K for 4.5 ps, cooled it to 1400 K in 9 ps and then to 100 K, and relaxed it. r²SCAN at 500 eV (PAW, Γ point, dipole correction) then relaxed it for up to 12 steps, towards 0.12 eV/Å. Atoms tagged 0 stayed where the potentials put them, and those tagged 2 moved as one body. The undoped stacks' and crystalline oxides' values were calculated beforehand in the DFT code, with the same PAW files. A threshold shift is the vacuum step of a blank, which is the same stack with a layer of HfO₂, less this stack's.", "check_against_measurements": "This method missed its check: for six elements, differences between mean shifts were 0.32 V off, where 0.25 was allowed and predicting no change gives 0.44. That supports a large change's direction, and not its size. The other quantities are unchecked. No measured shift was compared for Nb. Measured with Sc alone, in other stacks: −0.05 V for a whole film of its oxide, with fixed charge taken out (Adachi et al., ECS Transactions 11(4), 157, 2007).", "limits": "There is no silicon channel, gate metal or fixed charge, and the layer was put at the interface by hand. The potentials have no explicit long-range electrostatics. PET-MAD's energies favour large dipoles more than r²SCAN's do, so it probably exaggerates differences between layers. The slab's free faces can set its gap. The melt's height is fixed by an assumed volume for each oxide, which the added thickness mostly repeats.", "note": "This is one small glass. Its step scatters from glass to glass by 0.6 to 1.2 V, depending on the layer, so only the mean of many is a prediction. A state's shares are as the DFT code divides it among the atoms, and another division would give other shares.", "zero_of_the_shifts": "The blank only adds HfO₂ to HfO₂, which should shift nothing, yet its vacuum step lies 0.26 ± 0.05 V from that of the stack with no layer, for an unknown cause. So the zero of these shifts is unsure by about that much, and those from the blank were mostly more negative than the measured ones. This layer's mean shift is negative from the blank and positive from the stack with no layer, so the calculation doesn't show which way it moves a threshold.", "threshold_shift_of_all_cells_V": {"mean": -0.205, "standard_error": 0.066, "cells": 126, "mean_from_the_stack_with_no_layer": 0.056}, "r2SCAN": {"vacuum_step_hafnia_less_silica_eV": -1.019, "slab_gap_eV": 3.44, "highest_filled_state_shares": {"O": 0.95, "Si": 0.0, "Hf": 0.02, "Nb": 0.02, "Sc": 0.01}, "lowest_empty_state_shares": {"O": 0.31, "Si": 0.0, "Hf": 0.07, "Nb": 0.61, "Sc": 0.01}, "threshold_shift_V": -0.531, "largest_force_left_eV_per_angstrom": 0.112, "dopants": {"Nb": {"effective_coordination_number": 4.7, "oxygen_bond_angstrom": 1.913, "share_of_its_oxygens_on_Si": 0.32, "share_of_its_oxygens_on_Hf": 0.54}, "Sc": {"effective_coordination_number": 5.01, "oxygen_bond_angstrom": 2.064, "share_of_its_oxygens_on_Si": 0.09, "share_of_its_oxygens_on_Hf": 0.55}}, "Si_O_Si_bridges": 42, "oxygens_on_one_Si": 12, "O_O_bonds": 0}, "structure_from_the_learned_potentials": {"cell_angstrom": [10.5, 10.5, 30.0], "elements": "O O Si O O O O O O O Si O O O Si Si O O Si Si O O Si Si O O Si O Si Si O Si Si Si Si Si O Si Si O Si O Si O O O O O Si O O O O O O Si O O O O O O O Si O O Si O O O O O Hf O O Hf O O O O O Hf Hf Hf O Hf O O O O Hf O O O Hf O O Hf Hf O O O O O O O Hf O O O Hf Hf Hf O O O O O O O O Hf O O O Hf Hf Hf O Hf O Hf O O Hf O O O O Hf Hf Hf O O O O O Nb O O O O Nb Nb O O O O Nb O Nb O O Nb Sc O O O Sc O", "tags": "01011101001011010000100101111100011100000000010100001111011111011111100021121221221111222221221111221121121221112112212122112112122221121122122111111111111111111111111111", "positions_angstrom": [[8.918, 8.432, 8.591], [3.844, 8.597, 14.491], [9.775, 1.052, 7.357], [6.568, 9.4, 10.151], [7.954, 7.368, 10.788], [5.588, 1.051, 11.406], [4.837, 8.443, 8.189], [1.647, 8.906, 12.782], [6.283, 1.078, 8.804], [0.777, 1.049, 6.77], [10.212, 5.319, 12.852], [5.702, 6.305, 5.76], [10.38, 1.212, 11.568], [5.299, 6.957, 10.238], [7.134, 6.383, 6.633], [10.352, 1.172, 13.221], [3.78, 4.45, 5.505], [2.109, 9.531, 5.645], [1.842, 8.138, 6.486], [5.511, 2.351, 8.159], [1.997, 6.763, 11.202], [2.535, 3.349, 7.459], [4.111, 5.93, 6.156], [9.633, 4.654, 10.248], [6.579, 3.515, 7.936], [6.904, 1.141, 14.12], [0.312, 1.806, 10.115], [4.804, 2.875, 16.734], [6.449, 7.963, 10.902], [9.32, 7.62, 9.938], [4.159, 5.885, 7.78], [8.142, 3.76, 7.658], [2.794, 3.078, 9.028], [0.757, 3.92, 17.429], [2.337, 5.181, 11.434], [0.923, 7.797, 11.892], [8.94, 2.442, 7.058], [2.239, 0.499, 6.343], [9.228, 8.556, 7.0], [8.087, 7.658, 6.231], [5.133, 6.892, 8.623], [8.111, 5.044, 6.633], [3.501, 2.99, 6.194], [4.367, 2.756, 9.228], [4.866, 2.257, 6.685], [0.16, 3.419, 10.234], [2.849, 6.98, 5.837], [9.102, 4.827, 11.778], [3.508, 9.333, 8.518], [3.264, 0.193, 7.624], [6.653, 6.576, 8.175], [2.259, 8.384, 8.055], [10.431, 6.921, 12.866], [3.644, 5.038, 12.352], [1.121, 4.639, 12.415], [4.307, 4.736, 13.786], [0.204, 7.961, 6.543], [2.558, 4.398, 10.022], [9.697, 2.57, 13.831], [9.631, 5.051, 14.374], [3.798, 10.292, 18.949], [9.343, 0.042, 13.866], [8.663, 4.085, 9.169], [5.595, 0.168, 10.031], [4.044, 10.077, 9.884], [10.459, 8.457, 10.757], [9.244, 3.542, 15.035], [1.886, 1.83, 9.61], [10.035, 6.147, 9.725], [9.102, 10.183, 6.748], [2.8, 1.732, 5.412], [9.939, 0.973, 8.977], [10.432, 7.945, 24.161], [5.236, 10.374, 21.01], [8.751, 7.74, 20.622], [6.931, 2.697, 24.164], [5.195, 5.091, 20.889], [1.684, 3.99, 24.535], [3.431, 1.222, 22.774], [5.124, 7.873, 20.625], [10.43, 9.197, 22.578], [3.431, 2.696, 24.162], [5.734, 7.828, 14.236], [10.449, 8.976, 20.288], [6.913, 7.374, 18.958], [8.549, 0.861, 18.936], [8.682, 1.552, 24.588], [3.431, 6.473, 22.776], [6.932, 6.472, 22.775], [8.68, 9.24, 24.536], [8.682, 5.36, 23.063], [6.95, 4.852, 18.907], [10.432, 6.474, 22.772], [1.68, 1.55, 24.586], [3.296, 8.881, 20.381], [10.489, 7.203, 18.77], [6.711, 10.252, 18.984], [1.915, 1.04, 19.094], [3.432, 7.946, 24.163], [5.181, 1.55, 24.587], [1.725, 10.389, 20.926], [6.718, 2.282, 18.742], [10.431, 1.223, 22.775], [7.703, 7.193, 14.353], [8.73, 4.988, 20.829], [5.182, 6.8, 24.588], [5.166, 6.306, 19.224], [6.93, 9.196, 22.579], [10.43, 3.947, 22.581], [8.581, 2.415, 20.534], [6.994, 8.852, 20.459], [10.39, 3.33, 20.536], [6.933, 7.945, 24.163], [3.273, 4.452, 15.033], [10.459, 4.419, 18.807], [5.177, 3.991, 24.536], [8.678, 3.992, 24.538], [1.691, 5.247, 17.22], [6.932, 1.223, 22.776], [8.319, 0.915, 16.799], [8.684, 6.8, 24.588], [5.181, 0.11, 23.063], [5.067, 5.404, 17.164], [1.683, 5.018, 20.887], [3.431, 3.946, 22.578], [3.474, 3.584, 20.56], [6.975, 3.616, 20.499], [1.68, 0.11, 23.06], [5.29, 2.481, 20.886], [5.181, 5.36, 23.063], [5.181, 9.24, 24.536], [8.68, 0.111, 23.063], [6.931, 3.945, 22.58], [1.62, 7.736, 20.692], [1.733, 6.213, 19.254], [1.679, 9.241, 24.534], [8.963, 8.818, 16.082], [10.23, 3.455, 16.31], [3.432, 9.195, 22.578], [10.432, 2.696, 24.164], [8.629, 6.274, 19.167], [1.68, 5.36, 23.063], [1.68, 6.8, 24.588], [8.668, 10.308, 20.876], [5.938, 8.282, 12.376], [5.247, 5.916, 14.257], [3.47, 4.81, 18.972], [3.591, 4.219, 16.898], [1.743, 2.489, 20.642], [7.746, 3.572, 15.567], [9.423, 9.612, 18.581], [1.936, 2.799, 17.55], [5.245, 1.008, 19.494], [2.459, 9.852, 14.254], [6.466, 9.382, 15.36], [3.711, 2.148, 19.106], [10.452, 1.673, 19.063], [1.372, 9.593, 18.689], [5.392, 1.538, 13.233], [3.982, 0.677, 13.976], [9.083, 6.89, 15.563], [1.362, 0.947, 13.689], [1.596, 9.77, 15.837], [8.029, 10.364, 15.32], [0.307, 8.831, 17.117], [8.492, 6.009, 17.073], [3.389, 7.34, 18.89], [5.158, 3.362, 13.509], [6.579, 3.816, 17.115], [0.366, 7.232, 15.853]]}, "structure_after_r2SCAN": {"cell_angstrom": [10.5, 10.5, 30.0], "elements": "O O Si O O O O O O O Si O O O Si Si O O Si Si O O Si Si O O Si O Si Si O Si Si Si Si Si O Si Si O Si O Si O O O O O Si O O O O O O Si O O O O O O O Si O O Si O O O O O Hf O O Hf O O O O O Hf Hf Hf O Hf O O O O Hf O O O Hf O O Hf Hf O O O O O O O Hf O O O Hf Hf Hf O O O O O O O O Hf O O O Hf Hf Hf O Hf O Hf O O Hf O O O O Hf Hf Hf O O O O O Nb O O O O Nb Nb O O O O Nb O Nb O O Nb Sc O O O Sc O", "tags": "01011101001011010000100101111100011100000000010100001111011111011111100021121221221111222221221111221121121221112112212122112112122221121122122111111111111111111111111111", "positions_angstrom": [[8.918, 8.432, 8.591], [4.147, 8.497, 14.417], [9.775, 1.052, 7.357], [6.608, 9.334, 10.057], [8.033, 7.304, 10.743], [5.736, 0.938, 11.398], [4.837, 8.443, 8.189], [1.828, 8.797, 12.777], [6.283, 1.078, 8.804], [0.777, 1.049, 6.77], [10.407, 5.2, 12.773], [5.702, 6.305, 5.76], [10.586, 1.086, 11.487], [5.333, 6.947, 10.24], [7.134, 6.383, 6.633], [10.671, 0.998, 13.116], [3.78, 4.45, 5.505], [2.109, 9.531, 5.645], [1.842, 8.138, 6.486], [5.511, 2.351, 8.159], [2.135, 6.71, 11.192], [2.535, 3.349, 7.459], [4.111, 5.93, 6.156], [9.716, 4.631, 10.175], [6.579, 3.515, 7.936], [7.253, 0.929, 14.046], [0.387, 1.764, 10.063], [5.246, 2.463, 16.466], [6.536, 7.924, 10.856], [9.396, 7.587, 9.909], [4.159, 5.885, 7.78], [8.142, 3.76, 7.658], [2.794, 3.078, 9.028], [1.274, 3.597, 17.25], [2.506, 5.135, 11.4], [1.056, 7.729, 11.888], [8.94, 2.442, 7.058], [2.239, 0.499, 6.343], [9.228, 8.556, 7.0], [8.087, 7.658, 6.231], [5.133, 6.892, 8.623], [8.111, 5.044, 6.633], [3.501, 2.99, 6.194], [4.367, 2.756, 9.228], [4.866, 2.257, 6.685], [0.216, 3.377, 10.139], [2.849, 6.98, 5.837], [9.257, 4.779, 11.727], [3.508, 9.333, 8.518], [3.264, 0.193, 7.624], [6.653, 6.576, 8.175], [2.259, 8.384, 8.055], [10.583, 6.809, 12.858], [3.843, 4.902, 12.249], [1.307, 4.535, 12.345], [4.633, 4.596, 13.622], [0.204, 7.961, 6.543], [2.592, 4.412, 9.958], [10.027, 2.393, 13.696], [9.938, 4.851, 14.295], [4.392, 9.843, 18.755], [9.7, -0.164, 13.738], [8.663, 4.085, 9.169], [5.641, 0.112, 10.0], [4.068, 10.066, 9.885], [10.554, 8.371, 10.764], [9.66, 3.329, 14.937], [1.947, 1.788, 9.566], [10.114, 6.12, 9.639], [9.102, 10.183, 6.748], [2.8, 1.732, 5.412], [9.939, 0.973, 8.977], [11.047, 7.444, 23.981], [5.797, 9.877, 20.828], [9.358, 7.272, 20.451], [7.546, 2.196, 23.984], [5.808, 4.598, 20.688], [2.3, 3.489, 24.355], [4.047, 0.72, 22.594], [5.737, 7.392, 20.46], [11.045, 8.695, 22.398], [4.047, 2.194, 23.981], [6.055, 7.716, 14.2], [11.052, 8.513, 20.126], [7.514, 6.931, 18.795], [9.134, 0.437, 18.79], [9.297, 1.05, 24.408], [4.047, 5.971, 22.596], [7.548, 5.97, 22.595], [9.295, 8.739, 24.356], [9.297, 4.858, 22.883], [7.572, 4.41, 18.709], [11.048, 5.973, 22.592], [2.296, 1.048, 24.406], [3.926, 8.435, 20.203], [11.097, 6.793, 18.631], [7.313, 9.828, 18.852], [2.491, 0.592, 18.918], [4.047, 7.445, 23.983], [5.796, 1.048, 24.407], [2.351, 9.938, 20.744], [7.221, 1.857, 18.58], [11.046, 0.722, 22.595], [8.008, 7.039, 14.3], [9.32, 4.513, 20.663], [5.797, 6.298, 24.408], [5.776, 5.861, 19.048], [7.546, 8.694, 22.399], [11.046, 3.446, 22.401], [9.154, 1.955, 20.346], [7.605, 8.388, 20.284], [10.969, 2.88, 20.351], [7.548, 7.443, 23.982], [3.68, 4.205, 14.896], [10.966, 4.018, 18.639], [5.793, 3.489, 24.356], [9.293, 3.49, 24.358], [2.21, 4.925, 17.072], [7.547, 0.721, 22.596], [8.823, 0.671, 16.696], [9.299, 6.298, 24.408], [5.797, -0.392, 22.883], [5.613, 4.966, 17.01], [2.272, 4.546, 20.705], [4.046, 3.445, 22.398], [4.042, 3.126, 20.37], [7.55, 3.17, 20.316], [2.296, -0.391, 22.88], [5.859, 1.99, 20.728], [5.796, 4.859, 22.883], [5.796, 8.739, 24.356], [9.295, -0.39, 22.882], [7.546, 3.444, 22.4], [2.248, 7.292, 20.545], [2.342, 5.813, 19.109], [2.295, 8.739, 24.354], [9.445, 8.628, 15.92], [10.73, 3.183, 16.126], [4.047, 8.693, 22.398], [11.047, 2.194, 23.984], [9.249, 5.836, 18.985], [2.296, 4.859, 22.883], [2.296, 6.298, 24.408], [9.287, 9.837, 20.716], [6.162, 8.277, 12.364], [5.504, 5.836, 14.072], [4.029, 4.38, 18.798], [4.077, 3.839, 16.719], [2.324, 2.028, 20.461], [8.177, 3.3, 15.475], [9.99, 9.191, 18.426], [2.456, 2.476, 17.367], [5.812, 0.555, 19.337], [2.782, 9.757, 14.177], [6.856, 9.198, 15.389], [4.282, 1.715, 18.897], [11.041, 1.244, 18.877], [1.959, 9.137, 18.54], [5.724, 1.416, 13.219], [4.294, 0.599, 13.974], [9.52, 6.732, 15.371], [1.699, 0.844, 13.554], [1.984, 9.746, 15.796], [8.43, 10.151, 15.221], [0.836, 8.517, 16.956], [9.096, 5.809, 16.894], [4.004, 6.911, 18.72], [5.552, 3.275, 13.318], [7.019, 3.327, 17.006], [0.84, 7.025, 15.613]]}, "run_times": ["melt and quench of 2 cells with the learned potential PET-MAD, 64 runs (170 atoms): 2,147 to 6,907 s each on 4 vCPUs (AMD EPYC, Intel Xeon).", "r²SCAN relaxation, 126 runs (170 atoms): 148 to 974 s each on 16 vCPUs (AMD EPYC, Intel Xeon).", "HSE06 single point, 4 runs (170 atoms): 543 to 800 s each on 16 vCPUs (AMD EPYC, Intel Xeon)."]}